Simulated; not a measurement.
{"formula": "Tl2GeCl2F4", "space_group": "C2/m", "property": "electric field gradients and quadrupole couplings", "method": {"name": "r²SCAN+rVV10", "program": "dft", "known_error": "In our tests on 74 crystals, 83 quadrupole couplings of various elements lay typically 10% from the measured ones, and within 25% four times in five, though small ones can be far off."}, "notes": ["The gradients are for atoms at rest. Vzz is the tensor's principal value of largest size. A coupling is the size of eQVzz/h, for the isotope's tabulated quadrupole moment Q (Stone, IAEA, INDC(NDS)-0833, 2021).", "Spin–orbit coupling is left out, which can move the gradients at and beside Tl. In our tests it moved some heavy elements' by next to nothing, and Bi's in Bi₂Se₃ by over half.", "We haven't compared a gradient at Tl with measurement, so the known error doesn't cover it.", "The remaining notes are on the crystal's structure and ground state.", "Without spin–orbit coupling, the gap in r²SCAN+rVV10 of a halide of Tl or Pb is typically about 10% too narrow."], "values": {"sites": {"Tl": {"Vzz_1e21_V_per_m2": 7.03, "asymmetry": 0.62}, "Ge": {"Vzz_1e21_V_per_m2": 7.12, "asymmetry": 0.11, "isotope": "73Ge", "quadrupole_coupling_size_MHz": 33.8, "highest_NQR_line_MHz": 5.62}, "Cl": {"Vzz_1e21_V_per_m2": 14.4, "asymmetry": 0.11, "Vzz_axis": "towards a neighbouring Ge", "isotope": "35Cl", "quadrupole_coupling_size_MHz": 28.4, "highest_NQR_line_MHz": 14.2}, "F": {"Vzz_1e21_V_per_m2": 14.7, "asymmetry": 0.12}}}, "structure": {"cell": {"a": 10.777, "b": 6.19, "c": 5.154, "beta": 94.98}, "sites": [["Tl", "4i", 0.3554, 0, 0.3108], ["Ge", "2a", 0, 0, 0], ["Cl", "4i", 0.1827, 0, 0.7952], ["F", "8j", 0.0641, 0.2074, 0.216]], "relaxed_in": "r²SCAN+rVV10", "starting_structure": "a calculated one from the Alexandria database"}, "ground_state": {"method": "r²SCAN+rVV10", "program": "dft", "energy_above_hull_meV_per_atom": 38, "magnetic_order": "none"}, "notes_on_the_results": {"notes": ["By Löwdin's projections, Cl's p orbital along the axis of Vzz holds 1.62 electrons, and the two across it 1.86 each on average. These counts move charge from anions to cations, so they compare only between sites with like neighbours, and to about 0.03 electron. In our tests such counts followed large changes of a gradient, but not always those of about 10%."]}, "run_times": {"this_property": ["r²SCAN+rVV10 single point with electric field gradients (9 atoms, 216 k-points): 22 s on 4 vCPUs (Intel Xeon).", "r²SCAN+rVV10 single point (9 atoms, 216 k-points): 31 s on 4 vCPUs (Intel Xeon).", "Together these used 3.5 vCPU-minutes."]}}